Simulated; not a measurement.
{"material": "amorphous SiO₂/largely crystalline HfO₂ with an oxide layer of 50% Ge and 50% La", "family": "dipole layers between amorphous silica and largely crystalline hafnia", "design": {"dopant": "Ge", "codopant": "La", "share": 50}, "added_cations_1e14_per_cm2": {"Ge": 3.63, "La": 3.63}, "method": "Learned potentials made this structure. NEP89 quenched the two films, and PET-MAD relaxed them, and then, with every mass set to 25 u, melted the middle of the stack at 5000 K, held it at 3200 K for 4.5 ps, cooled it to 1400 K in 9 ps and then to 100 K, and relaxed it. r²SCAN at 500 eV (PAW, Γ point, dipole correction) then relaxed it for up to 12 steps, towards 0.12 eV/Å. Atoms tagged 0 stayed where the potentials put them, and those tagged 2 moved as one body. The undoped stacks' and crystalline oxides' values were calculated beforehand in the DFT code, with the same PAW files. A threshold shift is the vacuum step of a blank, which is the same stack with a layer of HfO₂, less this stack's.", "check_against_measurements": "This method missed its check: for six elements, differences between mean shifts were 0.32 V off, where 0.25 was allowed and predicting no change gives 0.44. That supports a large change's direction, and not its size. The other quantities are unchecked. No measured shift was compared for Ge.", "limits": "There is no silicon channel, gate metal or fixed charge, and the layer was put at the interface by hand. The potentials have no explicit long-range electrostatics. PET-MAD's energies favour large dipoles more than r²SCAN's do, so it probably exaggerates differences between layers. The slab's free faces can set its gap. The melt's height is fixed by an assumed volume for each oxide, which the added thickness mostly repeats.", "note": "This is one small glass. Its step scatters from glass to glass by 0.6 to 1.2 V, depending on the layer, so only the mean of many is a prediction. A state's shares are as the DFT code divides it among the atoms, and another division would give other shares.", "zero_of_the_shifts": "The blank only adds HfO₂ to HfO₂, which should shift nothing, yet its vacuum step lies 0.26 ± 0.05 V from that of the stack with no layer, for an unknown cause. So the zero of these shifts is unsure by about that much, and those from the blank were mostly more negative than the measured ones.", "threshold_shift_of_all_cells_V": {"mean": -0.325, "standard_error": 0.071, "cells": 128, "mean_from_the_stack_with_no_layer": -0.06}, "r2SCAN": {"vacuum_step_hafnia_less_silica_eV": -1.095, "slab_gap_eV": 3.521, "highest_filled_state_shares": {"O": 0.95, "Si": 0.0, "Hf": 0.04, "La": 0.0, "Ge": 0.0}, "lowest_empty_state_shares": {"O": 0.56, "Si": 0.09, "Hf": 0.02, "La": 0.05, "Ge": 0.29}, "threshold_shift_V": -0.681, "largest_force_left_eV_per_angstrom": 0.08, "dopants": {"Ge": {"effective_coordination_number": 4.16, "oxygen_bond_angstrom": 1.79, "share_of_its_oxygens_on_Si": 0.38, "share_of_its_oxygens_on_Hf": 0.38}, "La": {"effective_coordination_number": 4.89, "oxygen_bond_angstrom": 2.423, "share_of_its_oxygens_on_Si": 0.35, "share_of_its_oxygens_on_Hf": 0.41}}, "Si_O_Si_bridges": 42, "oxygens_on_one_Si": 12, "O_O_bonds": 0}, "structure_from_the_learned_potentials": {"cell_angstrom": [10.5, 10.5, 30.0], "elements": "O O Si O Si Si Si O O O O Si O O O O O O O Si O Si O Si O Si Si O O Si O Si O O O O O Si O O Si O Si Si O O Si O O O O Si Si O O O Si O Si O O O O O O O O Si O Si Si O O O O O Hf O O Hf Hf Hf O O Hf O O O O O Hf O O Hf Hf Hf Hf O O O O O Hf O Hf O O O Hf O O O O O O O Hf Hf Hf Hf Hf O Hf Hf O O O O O O Hf O O Hf O O O Hf O O Hf O O O La O O Ge La O La Ge O La O O Ge O O O O O O O Ge O", "tags": "1010111001001001011010101001001001000011101110100000010011100111011000101121211111112112222112121211112112212112222211111121211111112111122111111111111111111111111111", "positions_angstrom": [[3.476, 1.291, 10.193], [4.858, 1.587, 7.821], [5.028, 6.943, 9.72], [4.294, 5.002, 6.9], [10.083, 0.875, 11.377], [3.679, 2.038, 11.642], [6.945, 4.357, 16.759], [9.667, 4.363, 6.304], [8.791, 8.791, 8.447], [2.485, 3.071, 11.961], [9.619, 6.216, 7.967], [8.195, 3.984, 6.925], [4.478, 5.883, 10.862], [8.882, 0.385, 5.353], [7.023, 5.058, 6.569], [7.631, 2.332, 10.717], [2.601, 3.229, 6.088], [3.879, 1.038, 12.858], [6.761, 4.704, 10.758], [2.325, 1.642, 6.189], [0.455, 3.411, 13.572], [7.65, 1.052, 6.198], [0.936, 5.052, 11.534], [9.894, 7.629, 8.704], [4.694, 8.822, 12.966], [5.708, 5.776, 7.156], [1.197, 8.036, 6.428], [9.497, 6.594, 12.464], [0.794, 8.129, 8.025], [0.125, 5.529, 6.874], [5.689, 8.23, 10.511], [8.999, 10.402, 8.453], [2.305, 1.253, 7.792], [8.93, 7.953, 14.546], [0.942, 1.291, 5.446], [7.701, 0.554, 7.75], [5.988, 5.991, 8.744], [3.509, 1.893, 8.699], [6.526, 0.028, 11.861], [6.909, 0.061, 15.976], [5.323, 4.619, 11.463], [0.524, 9.231, 5.575], [5.969, 8.948, 11.984], [8.293, 7.049, 13.381], [10.362, 3.288, 16.15], [8.339, 3.732, 8.522], [0.954, 3.488, 12.022], [3.242, 3.494, 8.708], [4.696, 9.592, 7.265], [5.389, 7.23, 6.495], [7.774, 2.646, 6.146], [4.857, 0.524, 6.563], [4.173, 8.086, 7.172], [9.181, 4.696, 10.649], [3.883, 7.493, 8.666], [3.593, 0.827, 5.58], [7.959, 3.821, 10.106], [1.814, 6.018, 18.378], [10.103, 5.895, 11.166], [1.544, 5.079, 7.534], [6.196, 0.616, 5.665], [0.744, 10.499, 12.021], [4.883, 3.09, 11.298], [10.227, 7.192, 10.213], [0.556, 6.672, 5.807], [9.393, 0.334, 9.983], [0.075, 2.431, 11.148], [10.387, 0.167, 5.933], [2.803, 8.039, 6.312], [2.924, 4.26, 7.303], [7.364, 1.451, 12.073], [10.269, 0.291, 7.543], [5.1, 2.795, 21.369], [8.494, 1.051, 21.797], [6.084, 4.546, 22.824], [5.768, 4.843, 15.68], [1.809, 6.292, 23.8], [4.999, 6.29, 21.427], [9.905, 9.914, 19.551], [1.312, 6.264, 20.282], [8.412, 7.206, 16.302], [3.69, 7.846, 18.213], [3.571, 1.36, 19.962], [8.383, 8.393, 17.863], [9.494, 1.043, 23.578], [7.313, 2.686, 20.181], [0.594, 1.314, 20.55], [6.082, 1.045, 22.831], [8.28, 2.793, 23.925], [3.138, 8.044, 23.762], [6.972, 6.298, 22.205], [7.437, 9.706, 20.09], [2.058, 7.55, 14.136], [1.809, 9.789, 23.804], [4.077, 8.039, 21.922], [6.972, 2.794, 22.206], [1.917, 2.686, 19.841], [8.278, 6.288, 23.921], [6.576, 4.054, 18.3], [0.092, 6.383, 16.287], [3.0, 8.001, 20.119], [1.547, 0.884, 18.335], [9.496, 4.544, 23.565], [2.169, 4.799, 15.556], [0.129, 4.674, 17.721], [3.134, 1.041, 23.751], [0.057, 2.785, 22.862], [7.791, 5.593, 14.07], [6.972, 9.795, 22.209], [8.439, 4.518, 21.727], [2.567, 6.213, 21.934], [8.277, 9.789, 23.931], [0.056, 6.291, 22.865], [0.056, 9.789, 22.873], [6.081, 8.045, 22.832], [0.769, 4.538, 24.638], [4.074, 4.542, 21.927], [4.065, 1.009, 21.95], [3.397, 4.824, 17.623], [8.181, 4.638, 19.65], [5.19, 2.621, 19.213], [1.842, 8.952, 18.04], [9.494, 8.044, 23.574], [8.927, 8.094, 19.859], [3.136, 4.545, 23.75], [7.437, 6.453, 20.203], [6.552, 7.467, 15.885], [2.477, 9.906, 21.86], [8.506, 0.923, 17.938], [5.706, 1.087, 18.15], [6.892, 9.984, 17.965], [5.005, 9.774, 21.426], [0.769, 1.044, 24.647], [9.157, 1.312, 19.795], [0.518, 10.349, 15.705], [7.406, 3.173, 15.677], [3.667, 4.096, 19.744], [1.808, 2.79, 23.798], [0.768, 8.038, 24.645], [8.461, 8.082, 21.865], [1.368, 9.847, 19.951], [4.352, 3.079, 17.354], [9.568, 3.324, 18.912], [2.654, 2.791, 21.954], [2.242, 10.002, 13.642], [4.625, 6.129, 18.373], [0.996, 4.357, 20.523], [1.301, 3.255, 15.123], [4.815, 1.326, 15.846], [3.22, 6.849, 16.381], [8.961, 1.122, 15.71], [1.654, 6.594, 15.498], [9.77, 6.012, 19.21], [4.885, 7.055, 14.54], [0.384, 8.016, 20.542], [1.745, 3.546, 17.983], [6.734, 4.129, 14.15], [8.859, 0.959, 12.529], [8.267, 5.284, 17.063], [6.845, 2.486, 13.292], [5.435, 4.896, 13.098], [3.285, 10.082, 16.01], [2.438, 1.983, 15.188], [5.221, 8.956, 18.084], [1.775, 10.375, 16.921], [7.064, 7.87, 12.679]]}, "structure_after_r2SCAN": {"cell_angstrom": [10.5, 10.5, 30.0], "elements": "O O Si O Si Si Si O O O O Si O O O O O O O Si O Si O Si O Si Si O O Si O Si O O O O O Si O O Si O Si Si O O Si O O O O Si Si O O O Si O Si O O O O O O O O Si O Si Si O O O O O Hf O O Hf Hf Hf O O Hf O O O O O Hf O O Hf Hf Hf Hf O O O O O Hf O Hf O O O Hf O O O O O O O Hf Hf Hf Hf Hf O Hf Hf O O O O O O Hf O O Hf O O O Hf O O Hf O O O La O O Ge La O La Ge O La O O Ge O O O O O O O Ge O", "tags": "1010111001001001011010101001001001000011101110100000010011100111011000101121211111112112222112121211112112212112222211111121211111112111122111111111111111111111111111", "positions_angstrom": [[3.481, 1.252, 10.175], [4.858, 1.587, 7.821], [5.039, 6.952, 9.698], [4.294, 5.002, 6.9], [10.144, 0.9, 11.286], [3.749, 2.017, 11.604], [6.901, 4.335, 16.59], [9.667, 4.363, 6.304], [8.791, 8.791, 8.447], [2.542, 3.02, 11.96], [9.619, 6.216, 7.967], [8.195, 3.984, 6.925], [4.483, 5.897, 10.83], [8.882, 0.385, 5.353], [7.023, 5.058, 6.569], [7.666, 2.324, 10.645], [2.601, 3.229, 6.088], [4.033, 1.043, 12.826], [6.785, 4.712, 10.726], [2.325, 1.642, 6.189], [0.404, 3.479, 13.336], [7.65, 1.052, 6.198], [1.072, 5.019, 11.269], [9.894, 7.629, 8.704], [4.844, 8.79, 12.879], [5.708, 5.776, 7.156], [1.197, 8.036, 6.428], [9.71, 6.492, 12.494], [0.794, 8.129, 8.025], [0.125, 5.529, 6.874], [5.736, 8.246, 10.41], [8.999, 10.402, 8.453], [2.305, 1.253, 7.792], [8.945, 7.946, 14.401], [0.942, 1.291, 5.446], [7.701, 0.554, 7.75], [5.988, 5.991, 8.744], [3.509, 1.893, 8.699], [6.662, -0.015, 11.768], [6.859, 0.017, 15.684], [5.326, 4.609, 11.376], [0.524, 9.231, 5.575], [6.102, 8.915, 11.882], [8.394, 6.99, 13.24], [10.312, 3.256, 15.902], [8.339, 3.732, 8.522], [1.026, 3.48, 11.835], [3.242, 3.494, 8.708], [4.696, 9.592, 7.265], [5.389, 7.23, 6.495], [7.774, 2.646, 6.146], [4.857, 0.524, 6.563], [4.173, 8.086, 7.172], [9.208, 4.676, 10.679], [3.883, 7.493, 8.666], [3.593, 0.827, 5.58], [7.986, 3.827, 10.1], [1.776, 5.972, 18.093], [10.196, 5.859, 11.114], [1.544, 5.079, 7.534], [6.196, 0.616, 5.665], [0.794, 10.505, 11.9], [4.898, 3.087, 11.144], [10.212, 7.2, 10.212], [0.556, 6.672, 5.807], [9.373, 0.318, 9.968], [0.188, 2.408, 10.937], [10.387, 0.167, 5.933], [2.803, 8.039, 6.312], [2.924, 4.26, 7.303], [7.432, 1.433, 11.99], [10.269, 0.291, 7.543], [5.017, 2.733, 21.082], [8.406, 0.985, 21.51], [5.994, 4.489, 22.531], [5.758, 4.84, 15.51], [1.719, 6.235, 23.508], [4.914, 6.232, 21.143], [9.812, 9.888, 19.33], [1.248, 6.25, 19.986], [8.478, 7.14, 16.135], [3.606, 7.812, 17.938], [3.498, 1.298, 19.665], [8.393, 8.394, 17.614], [9.404, 0.986, 23.286], [7.255, 2.618, 19.903], [0.525, 1.277, 20.296], [5.993, 0.988, 22.539], [8.19, 2.736, 23.633], [3.049, 7.987, 23.47], [6.882, 6.241, 21.913], [7.323, 9.613, 19.808], [1.974, 7.505, 13.857], [1.72, 9.732, 23.512], [3.996, 7.979, 21.643], [6.883, 2.737, 21.914], [1.846, 2.625, 19.541], [8.188, 6.231, 23.628], [6.488, 4.032, 18.108], [0.074, 6.287, 16.027], [2.921, 7.927, 19.844], [1.415, 0.869, 18.065], [9.406, 4.487, 23.273], [2.169, 4.748, 15.268], [0.107, 4.61, 17.502], [3.045, 0.984, 23.459], [-0.032, 2.728, 22.57], [7.816, 5.546, 13.884], [6.883, 9.738, 21.916], [8.353, 4.463, 21.446], [2.48, 6.147, 21.649], [8.188, 9.732, 23.639], [-0.033, 6.234, 22.572], [-0.033, 9.732, 22.581], [5.992, 7.988, 22.54], [0.68, 4.482, 24.346], [3.988, 4.482, 21.634], [3.981, 0.952, 21.666], [3.376, 4.772, 17.369], [8.127, 4.603, 19.374], [5.13, 2.533, 18.925], [1.754, 8.931, 17.791], [9.405, 7.987, 23.282], [8.861, 8.064, 19.604], [3.047, 4.488, 23.458], [7.363, 6.395, 19.921], [6.617, 7.401, 15.731], [2.391, 9.852, 21.574], [8.439, 0.86, 17.679], [5.668, 1.018, 17.874], [6.826, 9.911, 17.656], [4.911, 9.716, 21.144], [0.679, 0.987, 24.355], [9.086, 1.293, 19.519], [0.473, 10.285, 15.433], [7.379, 3.148, 15.526], [3.607, 4.038, 19.448], [1.718, 2.734, 23.506], [0.678, 7.981, 24.353], [8.364, 8.024, 21.59], [1.267, 9.815, 19.697], [4.333, 3.028, 17.065], [9.516, 3.263, 18.656], [2.564, 2.743, 21.658], [2.266, 9.9, 13.467], [4.572, 6.116, 18.097], [0.925, 4.324, 20.154], [1.249, 3.226, 14.877], [4.783, 1.306, 15.513], [3.156, 6.841, 16.098], [8.933, 1.083, 15.464], [1.621, 6.514, 15.205], [9.726, 6.0, 18.958], [4.948, 7.024, 14.424], [0.312, 7.989, 20.301], [1.726, 3.486, 17.677], [6.748, 4.101, 14.008], [8.953, 1.034, 12.466], [8.241, 5.222, 16.923], [6.85, 2.443, 13.177], [5.414, 4.828, 13.004], [3.234, 10.059, 15.786], [2.331, 1.912, 14.926], [5.138, 8.905, 17.744], [1.706, 10.349, 16.67], [7.225, 7.807, 12.442]]}, "run_times": ["melt and quench of 2 cells with the learned potential PET-MAD, 64 runs (166 atoms): 2,904 to 7,029 s each on 4 vCPUs (AMD EPYC, Intel Xeon).", "r²SCAN relaxation, 128 runs (166 atoms): 100 to 1,535 s each on 16 vCPUs (AMD EPYC, Intel Xeon).", "HSE06 single point, 4 runs (166 atoms): 404 to 807 s each on 16 vCPUs (AMD EPYC, Intel Xeon)."]}